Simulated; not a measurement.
{"formula": "ZrV2Ni4As4", "space_group": "Pm", "property": "orbital make-up of the electronic states", "method": {"name": "r²SCAN, with Löwdin's projections of the states", "program": "our DFT code", "known_error": "In our tests on 61 crystals, our DFT code and VASP agreed within 0.05 eV on a centre and 1 point on a share nine times in ten, but another choice of orbitals often changes a share by 10 to 60% of itself, and typically moves a centre by 0.1 eV, or by 0.3 for an early metal's d and 0.7 for a metal's p."}, "notes": ["Our DFT code projects the states on free atoms' orbitals, made orthogonal by Löwdin's method, and our own script averages over energy, so counts and shares are approximate.", "A shell's centre is the mean energy of the middle 80% of its filled states, over all its element's atoms, and its marks are the means around their 10% and 90% points. Its count includes its share of the bonds, so a formally empty shell has one too.", "Energies are from the Fermi level, and states are counted down to −12 eV, or −17 for Zr 4d, V 3d, As 4s and As 4p. A shell may have gaps between its marks, so its centre is a mean and needn't be a level. Weight in a distant band can pull a mark far out, and the centre too.", "Densities of states are of both spins, and are converged to about 5%, except beside narrow peaks and in dips. Those at the Fermi level are averaged over about 0.1 eV, so beside a steep edge they take in its tail.", "The rest of the states lies in shells that aren't named, such as most elements' outer s, or in no orbital, as between the atoms. Most metals' empty p shells aren't projected on, so their neighbours' counts and shares take in part of that weight.", "The remaining notes are on the crystal's structure and ground state.", "r²SCAN can give a metal moments that are too large, or that the real one lacks, and can choose the wrong order."], "structure": {"cell": {"a": 6.119, "b": 3.757, "c": 7.039, "beta": 90.28}, "sites": [["Zr", "1a", 0, 0, 0], ["V", "1b", 0.0625, 0.5, 0.3719], ["V", "1b", 0.5441, 0.5, 0.4982], ["Ni", "1a", 0.3717, 0, 0.2508], ["Ni", "1a", 0.8849, 0, 0.6256], ["Ni", "1b", 0.1558, 0.5, 0.7405], ["Ni", "1b", 0.6804, 0.5, 0.1257], ["As", "1a", 0.2741, 0, 0.5772], ["As", "1a", 0.7577, 0, 0.3184], ["As", "1b", 0.3083, 0.5, 0.0625], ["As", "1b", 0.7537, 0.5, 0.7968]], "relaxed_in": "r²SCAN", "starting_structure": "a calculated one from the Open Quantum Materials Database"}, "values": {"filled_shells": {"Zr 4d": {"electrons_per_atom": 3.2, "centre_eV": -3.15, "lower_mark_eV": null, "upper_mark_eV": -0.7}, "V 3d": {"electrons_per_atom": 4.0, "centre_eV": -1.88, "lower_mark_eV": -5.1, "upper_mark_eV": -0.4}, "Ni 3d": {"electrons_per_atom": 8.9, "centre_eV": -2.35, "lower_mark_eV": -4.3, "upper_mark_eV": -1.0}, "As 4s": {"electrons_per_atom": 1.6, "centre_eV": -12.27, "lower_mark_eV": -13.2, "upper_mark_eV": -8.5}, "As 4p": {"electrons_per_atom": 3.8, "centre_eV": -4.51, "lower_mark_eV": -6.6, "upper_mark_eV": -1.5}}, "states_at_the_fermi_level_per_eV_per_atom": 0.37, "mean_states_per_eV_per_atom_in_ranges_from_the_fermi_level": {"−1.5 to 0 eV": 0.79, "−0.3 to 0 eV": 0.52, "0 to 0.3 eV": 0.39, "0 to 1.5 eV": 0.59}, "shares_at_the_fermi_level_percent": {"V 3d": 38, "Ni 3d": 31, "As 4p": 14, "Zr 4d": 12, "As 4s": 1, "the rest": 4}, "states_at_the_fermi_level_per_eV_per_atom_of_its_element": {"Zr 4d": 0.49, "V 3d": 0.76, "Ni 3d": 0.31, "As 4s": 0.013, "As 4p": 0.15}}, "ground_state": {"method": "r²SCAN", "program": "our DFT code", "energy_above_hull_meV_per_atom": 20, "magnetic_order": "antiferromagnetic"}, "notes_on_the_results": {"notes": ["Part of Zr 4d lies far down, among the s bands, which pull its lower mark down to −8.1 eV, so that isn't given as a value.", "Within 1.5 eV of the Fermi level the density of states, per eV and atom and averaged over about 0.1 eV, is highest (1.16) at −0.95 eV. Within 1.5 eV of the Fermi level it is lowest (0.37) at the Fermi level."]}, "run_times": {"this_property": ["Our DFT code, r²SCAN single point with density of states (22 atoms, 6×6×6 k-mesh, 1,100-point k-mesh for the density of states, spin-polarised): 12 min on 16 vCPUs (AMD EPYC)."]}}